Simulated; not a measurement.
{"formula": "K2FeS2F", "space_group": "P-3m1", "property": "relaxed structure and formation energy", "method": {"name": "r²SCAN", "program": "dft", "known_error": "On compounds other than oxides and halides in our tests, it missed measured formation enthalpies by 0.06 eV per atom and volumes by 1.6% on average. Its competing phases and elements may have used any of our builds. Put on one zero, their energies agreed within 0.13 meV per atom in nine of ten, but about one magnetic run in fifty ended in another state."}, "notes": ["A learned potential took the relaxation's first steps, and DFT finished it. No distortion of lower symmetry was looked for, except any that an order of spins or orbitals brings, so the crystal may be unstable against one.", "The hull is built from a list of measured and predicted phases of these elements, in the same method. Most of those were relaxed by a learned potential and then loosely by DFT, which in a few left the potential's cell as it was.", "In our tests the cohesive energies of 22 transition metals missed by 0.4 eV per atom on average, and a compound carries its elements' errors in proportion.", "A label such as K1 counts that element's sites, in the structure's order.", "Our list of phases has no other structure of this formula, so none was compared.", "Its gap is called direct or indirect in the zone of the magnetic cell, which is 4 times as large as the crystal's primitive cell and folds its bands.", "r²SCAN can choose the wrong magnetic order, or give one to a crystal that really has none."], "caution": "Some of these results are doubtful; see the notes after them.", "values": {"formation_energy_eV_per_atom": -1.524, "energy_above_hull_meV_per_atom": 147, "cohesive_energy_eV_per_atom": 3.72, "band_gap_eV": 0.76, "gap_is_direct": false, "least_direct_gap_eV": 0.78, "density_g_per_cm3": 2.97, "volume_Å3_per_atom": 20.25, "magnetic_order": "antiferromagnetic", "kind_of_order_is_decided_in_this_method": true, "net_moment_μB_per_formula_unit": 0.0, "dimensions_of_bonding": 3, "is_polar": false, "nearest_neighbours_Å": {"Fe–S": 2.5, "K–F": 2.65, "K–S": 3.12}, "neighbours": {"K1": "6 F at 2.65 Å [KF₆ octahedron]", "K2": "6 S at 3.12 Å", "K3": "3 F at 2.65 Å and 3 S at 3.12 Å [KF₃S₃ octahedron, angles 73 to 99°]", "Fe": "6 S at 2.50 Å [FeS₆ octahedron, angles 84 to 96°]", "S1 and S2": "3 Fe at 2.50 Å and 3 K at 3.12 Å", "F": "6 K at 2.65 Å"}, "shortest_distances_of_other_pairs_Å": {"K–K": 3.7, "Fe–Fe": 3.7}, "lowest_mixture_of_other_formulas": [{"formula": "KFeS2", "space_group": "C2/c", "share_of_atoms": 0.667, "formation_energy_eV_per_atom": -1.042, "structure_is_from": "the Materials Project"}, {"formula": "KF", "space_group": "Fm-3m", "share_of_atoms": 0.333, "formation_energy_eV_per_atom": -2.929, "structure_is_from": "the Materials Project"}], "energy_above_that_mixture_meV_per_atom": 147}, "structure": {"cell": {"a": 3.699, "c": 20.514}, "sites": [["K", "1a", 0, 0, 0], ["K", "1b", 0, 0, 0.5], ["K", "2d", "1/3", "2/3", 0.1525], ["Fe", "2d", "1/3", "2/3", 0.6737], ["S", "2c", 0, 0, 0.2633], ["S", "2d", "1/3", "2/3", 0.3893], ["F", "2d", "1/3", "2/3", 0.9238]], "relaxed_in": "r²SCAN", "before_relaxation": {"source": "a calculated one, made by putting other elements into a structure from the Materials Project or the Crystallography Open Database and relaxing it with the learned potential PET-OMat", "space_group": "P-3m1", "cell": {"a": 3.599, "c": 20.286}, "sites": [["K", "1a", 0, 0, 0], ["K", "1b", 0, 0, 0.5], ["K", "2d", "1/3", "2/3", 0.1625], ["Fe", "2d", "1/3", "2/3", 0.6684], ["S", "2c", 0, 0, 0.2766], ["S", "2d", "1/3", "2/3", 0.3862], ["F", "2d", "1/3", "2/3", 0.9189]]}}, "notes_on_the_results": {"notes": ["Through its 6 S, Fe shares edges with 6 Fe. That count leaves out K and F.", "The formation energy is relative to bcc K, ferromagnetic bcc Fe, orthorhombic S₈ and F₂ molecules.", "In its magnetic order, a distortion strains the crystal by up to 0.6% and shifts atoms by up to 0.03 Å, which is averaged out in the structure that is given. Before that averaging, Fe has 6 S (2 at 2.48, 2 at 2.49 and 2 at 2.52 Å).", "Without a U, the gap in r²SCAN of a compound with moments on an open d shell can be several times too narrow."]}, "run_times": {"relaxation_and_ground_state": ["r²SCAN single point, 11 runs (12 atoms): from 9 s (144 k-points, light settings) to 39 s (200 k-points, spin-polarised) on 4 vCPUs, summing to 3.4 min.", "r²SCAN single point, 25 runs (spin-polarised): from 6 s (12 atoms, 242 k-points, light settings) to 39 s (48 atoms, 32 k-points, light settings) on 16 vCPUs (AMD EPYC), summing to 6.4 min.", "r²SCAN relaxation, 6 runs (spin-polarised, 6 steps): from 14 s (12 atoms, 144 k-points) to 34 s (48 atoms, 25 k-points) on 16 vCPUs (AMD EPYC), summing to 2.3 min.", "r²SCAN single point with band energies, 3 runs (48 atoms, 40 k-points, spin-polarised): from 59 s (bands at 15 k-points) to 2.5 min (bands at 51 k-points) on 16 vCPUs, summing to 4.7 min.", "Together these used 3.8 vCPU-hours."]}}